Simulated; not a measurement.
{"formula": "C16H18N4Na2O12V2", "space_group": "P-1", "property": "Bader charges", "method": {"name": "r²SCAN+rVV10, with Bader's analysis of the density", "program": "our DFT code", "known_error": "In our tests on over 100 crystals, our DFT code's and VASP's mean charges of an element differed by 0.01 e in the median, and by about 0.3 e at most, in perchlorates, where our DFT code's match a calculation with all the electrons."}, "notes": ["Sites are numbered by element in the order of the structure's list, and are given only where an element's atoms differ by 0.05 e or more.", "A Bader charge is not an oxidation state: in a salt it's usually smaller, and in an alloy it also counts how the atoms share the space.", "Our own script averages the atoms' charges, and gives any maximum of the density on a bond between two like atoms of a non-metal or metalloid to those atoms.", "The remaining notes are on the crystal's structure and ground state.", "The gap in r²SCAN+rVV10 is typically 20 to 30% too narrow, by our tests."], "structure": {"cell": {"a": 7.81, "b": 8.335, "c": 8.951, "alpha": 84.66, "beta": 69.42, "gamma": 79.64}, "sites": [["Na", "2i", 0.0517, 0.4075, 0.1563], ["V", "2i", 0.263, 0.7706, 0.2258], ["C", "2i", 0.0491, 0.5702, 0.4657], ["C", "2i", 0.1808, 0.8962, 0.566], ["C", "2i", 0.2679, 0.035, 0.5044], ["C", "2i", 0.2833, 0.1412, 0.6109], ["C", "2i", 0.3365, 0.0703, 0.3377], ["C", "2i", 0.3631, 0.2793, 0.5545], ["C", "2i", 0.4192, 0.2104, 0.2818], ["C", "2i", 0.4312, 0.3127, 0.3898], ["O", "2i", 0.112, 0.5933, 0.312], ["O", "2i", 0.1064, 0.1666, 0.0348], ["O", "2i", 0.175, 0.818, 0.0807], ["O", "2i", 0.2098, 0.5428, 0.9213], ["O", "2i", 0.3199, 0.9763, 0.2354], ["O", "2i", 0.4627, 0.656, 0.1595], ["N", "2i", 0.0669, 0.6659, 0.5644], ["N", "2i", 0.1616, 0.7882, 0.4785], ["H", "2i", 0.0139, 0.1578, -0.0133], ["H", "2i", 0.1231, 0.878, 0.6953], ["H", "2i", 0.163, 0.0557, 0.0496], ["H", "2i", 0.2264, 0.6431, 0.9595], ["H", "2i", 0.2317, 0.113, 0.7382], ["H", "2i", 0.3307, 0.472, 0.8918], ["H", "2i", 0.3739, 0.3601, 0.6376], ["H", "2i", 0.4715, 0.2358, 0.154], ["H", "2i", 0.4936, 0.4214, 0.345]], "relaxed_in": "r²SCAN+rVV10", "starting_structure": "a measured one from the Crystallography Open Database"}, "values": {"mean_charges_e": {"Na": 0.89, "V": 2.24, "C": 0.32, "O": -1.14, "N": -0.89, "H": 0.32}, "charges_of_unlike_sites_e": {"C1": 1.42, "C2": 0.6, "C3": 0.02, "C4": -0.04, "C5": 0.67, "C6": -0.02, "C7": -0.03, "C8": -0.04, "O1": -1.22, "O2": -1.26, "O3": -0.99, "O4": -1.28, "O5": -1.19, "O6": -0.9, "N1": -0.85, "N2": -0.93, "H1": 0.62, "H2": 0.12, "H3": 0.62, "H4": 0.62, "H5": 0.08, "H6": 0.64, "H7": 0.07, "H8": 0.09, "H9": 0.07}, "mean_basin_volumes_Å3": {"Na": 9.0, "V": 7.4, "C": 9.4, "O": 17.7, "N": 13.3, "H": 4.4}}, "ground_state": {"method": "r²SCAN+rVV10", "program": "our DFT code", "energy_above_hull_meV_per_atom": 192, "magnetic_order": "none"}, "run_times": {"this_property": ["Our DFT code, r²SCAN+rVV10 single point with Bader charges (54 atoms, 80 k-points): 60 s on 16 vCPUs (AMD EPYC)."]}}